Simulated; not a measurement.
{"formula": "AlPS4", "space_group": "P-42c", "property": "point defect", "of": {"defect": "Co on Al's site"}, "method": {"name": "r²SCAN+rVV10 supercell at one k-point, searched from several starting structures in PBEsol, corrected for its size, and set against HSE06's band edges", "program": "VASP 6.6.1, with our DFT code for the band edges and the permittivity, and pydefect 0.10.1 for the correction", "known_error": "Twenty-nine levels of Ti to Cu, nearly all in tetrahedral semiconductors, were 0.2 eV from measured ones on average, but both in gaps of over 3.5 eV were 0.8 too high; formation energies were 0.5 eV off for Schottky and Frenkel pairs, nearly all in halides, and a like calculation of neutral oxygen vacancies was 0.8 eV off."}, "notes": ["Charges from +2 to −4 were calculated, in a supercell of 48 atoms whose images lie 11.4 Å apart. There, at one mean-value k-point, away from Γ, VASP relaxed 32 defect structures with PBEsol, and then, with r²SCAN+rVV10, the best at each charge that the defect held. A relaxation stops, often at its first step in the second functional, once it is predicted to gain under 4 meV more in the first or 8 meV in the second, and that gain is counted. One that runs out of steps may have up to 50 meV left. The size correction (after Kumagai and Oba) uses a static permittivity of 4.8 to 5.8 by axis.", "An electron that might trap itself beside it wasn't sought. Only the nearest neighbours are listed, so longer bonds may be left out.", "The remaining notes are on the crystal's structure and ground state.", "The gap in r²SCAN+rVV10 is typically 20 to 30% too narrow, by our tests."], "caution": "Some of these results are doubtful; see the notes after them.", "values": {"stable_charges": null, "transition_levels": null, "formation_energy_with_fermi_level_at_valence_band_top_eV": null, "formation_energy_with_fermi_level_in_mid_gap_eV": null}, "structure": {"cell": {"a": 5.678, "c": 8.967}, "sites": [["Al", "2a", 0, 0, 0.25], ["P", "2b", 0.5, 0, 0.25], ["S", "8n", 0.2042, 0.2764, 0.6235]], "relaxed_in": "r²SCAN+rVV10", "starting_structure": "a calculated one from the Materials Project"}, "ground_state": {"method": "r²SCAN+rVV10", "program": "our DFT code", "energy_above_hull_meV_per_atom": 0, "magnetic_order": "none"}, "notes_on_the_results": {"notes": ["The band edges are HSE06's, by our DFT code, 3.7 eV apart. Aligned by the mean electrostatic potential, HSE06's valence-band top lies 0.45 eV below r²SCAN+rVV10's, and its conduction-band bottom 0.34 eV above r²SCAN+rVV10's, whose gap is 2.94 eV with the supercell's settings. Unless it is said below, a deep level stays put while those edges move, so its depth changes by that edge's shift.", "The defect's levels aren't settled, since at a charge of −3 and −4 the whole cell rearranged. Started from the same rearrangement, the perfect supercell gains nothing that matters in PBEsol, so the rearrangement is the defect's own, and reaches too far for this cell.", "The study goes on without counting those runs of the defect, so none of the numbers below is settled. That leaves no calculated state at a charge of −3 and −4, though one there may be stable. It may lie far lower, so any formation energy below may be far too high, and any charge beyond those that were calculated is a guess. As the Fermi level rises through the gap, the defect's charge goes from +1 to 0, then −1. (+1/0) lies 0.33 eV above the valence-band top and 3.40 eV below the conduction-band bottom. (0/−1) lies 1.59 eV above the valence-band top and 2.13 eV below the conduction-band bottom.", "At a charge of 0, with two unpaired electrons and 91% of the atoms' spin on one Co, it has 4 S at 2.18 Å, where Al had 4 S at 2.26 Å. At a charge of −1, with three unpaired electrons and 87% of the atoms' spin on one Co, it has 4 S at 2.29 Å, where Al had 4 S at 2.26 Å. At a charge of +1, with one unpaired electron and 85% of the atoms' spin on one Co, it has 5 S at 2.14 to 2.46 Å, where Al had 4 S at 2.26 Å, and lies 1.0 Å off the site, and one S atom has moved 0.9 Å towards the defect's site.", "Formation energy, not settled: 0.75 eV with the Fermi level in mid-gap (0.69 eV at the valence-band top and −1.12 eV at the conduction-band bottom), under the conditions of growth that favour the defect most, with chemical potentials, counted from the elements at 0 K, of −1.31 eV for Co and −3.20 eV for Al, in equilibrium with solid Al₂P₄S₁₃ (structure by analogy), solid CoS₂ from the Materials Project and solid CoPS (structure by analogy). Where the energy is below zero, the defect would form until it had moved the Fermi level.", "At a charge of 0 the defect can capture an electron from the conduction-band bottom, which frees 2.13 eV. Its luminescence isn't settled, since its levels aren't, so these numbers are only for information. The atoms then move, by 4.0 amu^½ Å in mass-weighted distance, and give 0.59 eV to phonons, so the emission peaks at 1.54 eV. Of that relaxation, 0.10 eV is the correction for the cell's size, mostly for the ions' polarisation beyond it. The motion and its forces are only those within the cell. By the forces that set off that motion, the phonons' mean energy is 38 meV, and so the Huang–Rhys factor is 15. That makes the band 0.35 eV wide at half its height in the cold, and 0.45 eV at 300 K. The two states' parabolas cross 1.0 eV up, which is the classical barrier to capture without light. Any error in HSE06's gap passes into these energies.", "At a charge of −3 and −4 at least one starting structure didn't settle, or rearranged the whole cell, and is left out. Where Co has a partly filled d or f shell, its levels are less sure, since r²SCAN misplaces such a shell.", "These further numbers aren't settled. States at a charge of −3 and −4 aren't counted, since the whole cell rearranged. If they are counted, then by r²SCAN+rVV10's own states, at +2, +1, 0, −1, −2, −3 and −4, the uncounted state at a charge of −3 misses being stable by 0.83 eV, and the uncounted state at a charge of −4 misses being stable by 1.22 eV."]}, "run_times": {"this_property": ["Our DFT code, r²SCAN single point, 2 runs (12 atoms): 7 s (36 k-points) and 13 s (150 k-points) on 4 vCPUs (AMD EPYC).", "Our DFT code, r²SCAN single point with band energies, 4 runs (12 atoms): from 8 s (64 k-points, bands at 4 k-points) to 15 s (36 k-points, bands at 44 k-points) on 4 vCPUs (AMD EPYC), summing to 43 s.", "Our DFT code, HSE06 single point with band energies (12 atoms, 32 k-points, bands at 2 k-points): 41 s on 16 vCPUs (AMD EPYC).", "Our DFT code, r²SCAN DFPT Γ-point phonons, permittivity and Born charges with their ground state (12 atoms, 36 k-points, further k-points of its own for the field's response): 16 s on 16 vCPUs (AMD EPYC).", "pydefect, finite-size charge corrections, 38 runs: 2 to 4 s each on 4 vCPUs, summing to 94 s.", "Its runs, timed or not, include those on the perfect crystal, and any on an element, but not those behind its hull of competing phases."]}}